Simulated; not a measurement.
{"formula": "Rb2WBr4F2", "space_group": "C2/m", "property": "Bader charges", "method": {"name": "r²SCAN+U+rVV10 (U = 3 eV on W), with Bader's analysis of the density", "program": "our DFT code", "known_error": "In our tests on over 100 crystals, our DFT code's and VASP's mean charges of an element differed by 0.01 e in the median, and by about 0.3 e at most, in perchlorates, where our DFT code's match a calculation with all the electrons."}, "notes": ["A Bader charge is not an oxidation state: in a salt it's usually smaller, and in an alloy it also counts how the atoms share the space.", "Our own script averages the atoms' charges, and gives any maximum of the density on a bond between two like atoms of a non-metal or metalloid to those atoms.", "The values leave out spin–orbit coupling.", "The remaining notes are on the crystal's structure and ground state.", "The magnetic orders were compared without spin–orbit coupling, which is strong on W, and can change which is lowest.", "r²SCAN+U+rVV10 can choose the wrong magnetic order, or give one to a crystal that really has none."], "caution": "The crystal's structure or ground state is in some doubt; see the notes after the results.", "structure": {"cell": {"a": 11.61, "b": 7.417, "c": 5.847, "beta": 102.91}, "sites": [["Rb", "4i", 0.3296, 0, 0.6693], ["W", "2a", 0, 0, 0], ["Br", "8j", 0.0982, 0.2474, 0.8023], ["F", "4i", 0.1364, 0, 0.2624]], "relaxed_in": "r²SCAN+U+rVV10 (U = 3 eV on W)", "starting_structure": "a calculated one from the Alexandria database"}, "values": {"mean_charges_e": {"Rb": 0.87, "W": 2.2, "Br": -0.62, "F": -0.74}, "mean_basin_volumes_Å3": {"Rb": 27.7, "W": 13.3, "Br": 35.6, "F": 17.1}}, "ground_state": {"method": "r²SCAN+U+rVV10", "program": "our DFT code", "energy_above_hull_meV_per_atom": 22, "magnetic_order": "antiferromagnetic"}, "notes_on_the_results": {"notes": ["The remaining notes are on the crystal's structure and ground state.", "The gap in r²SCAN+U+rVV10 may be too narrow, but a U on Mo or W can also open a gap in a crystal that is really a metal."]}, "run_times": {"this_property": ["Our DFT code, r²SCAN+U+rVV10 single point with Bader charges (18 atoms, 90 k-points, spin-polarised): 40 s on 16 vCPUs (AMD EPYC)."]}}